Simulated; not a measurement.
{"formula": "CrMnAl24", "space_group": "C2/m", "property": "magnetic ground state among collinear orders", "method": {"name": "r²SCAN", "program": "dft", "known_error": "On metals of V to Ni other than oxides and halides in our tests, it told rightly whether a magnet has a net moment or is an antiferromagnet in 82 of 96, made strong magnets' net moments 14% too large on average, and gave moments to 13 of 22 that have no magnetic order. Its competing phases and elements may have used any of our builds. Put on one zero, their energies agreed within 0.13 meV per atom in nine of ten, but about one magnetic run in fifty ended in another state."}, "notes": ["The moments are spins alone, and a site's is that within a sphere whose radius is about 0.4 of its atom's shortest bond.", "r²SCAN puts the magnetic metals Cr, Fe and Co too low in energy beside many of their compounds, so one that has been made can seem unstable, most of all where that element is among its competing phases.", "Plain r²SCAN's moments in the antiferromagnetic metals that we tested were about right where the measured ones are large, but 1 to 2 μB too high where those are about 2 μB or less. Plain r²SCAN also gives moments, small or large, to many metals that have no magnetic order."], "caution": "Some of these results are doubtful; see the notes after them.", "structure": {"cell": {"a": 10.559, "b": 7.459, "c": 10.549, "beta": 89.97}, "sites": [["Cr", "2a", 0, 0, 0], ["Mn", "2d", 0, 0.5, 0.5], ["Al", "4i", 0.058, 0, 0.245], ["Al", "4i", 0.2444, 0, 0.0585], ["Al", "4i", 0.2545, 0, 0.4412], ["Al", "4i", 0.4408, 0, 0.2549], ["Al", "8j", 0.093, 0.196, 0.5931], ["Al", "8j", 0.0933, 0.3036, 0.0932], ["Al", "8j", 0.1516, 0.1866, 0.8484], ["Al", "8j", 0.1522, 0.3138, 0.3477]], "relaxed_in": "r²SCAN", "starting_structure": "a calculated one from the Materials Project"}, "values": {"magnetic_order": "antiferromagnetic", "kind_of_order_is_decided_in_this_method": true, "net_moment_μB_per_formula_unit": 0.0, "site_moments_μB": {"Cr": [1.23, -1.23], "Mn": [2.01, -2.01]}, "list_of_orders": [{"order": "the ground state's order (spins opposed in all of the Cr–Cr pairs at 6.44 Å, all of the Mn–Mn pairs at 6.44 Å and all of the Cr–Mn pairs at 6.46 Å)", "energy_meV_per_magnetic_atom": -35}, {"order": "spins opposed in all of the Cr–Cr pairs at 6.44 Å, all of the Mn–Mn pairs at 6.44 Å and half of the Cr–Mn pairs at 6.46 Å (0.5 μB on Cr)", "energy_meV_per_magnetic_atom": -18.8}, {"order": "spins opposed in half of the Mn–Mn pairs at 6.44 Å (no moment on Cr and 1.5 μB on Mn)", "energy_meV_per_magnetic_atom": -4.9}, {"order": "Cr opposed to Mn (spins opposed in none of the Cr–Cr pairs at 6.44 Å, none of the Mn–Mn pairs at 6.44 Å and all of the Cr–Mn pairs at 6.46 Å) (0.8 μB on Cr and 1.5 μB on Mn)", "energy_meV_per_magnetic_atom": 0}]}, "ground_state": {"method": "r²SCAN", "program": "dft", "energy_above_hull_meV_per_atom": 11}, "notes_on_the_results": {"notes": ["By their coarse meshes of k-points, the list's energies can be several meV off.", "Spins are opposed in all of the Cr–Mn pairs at 6.46 Å and in all of the Cr–Cr pairs at 6.46 Å. The spins form alternating (010) layers, 3.7 Å apart.", "This is the lowest state found from 15 collinear starts. The list's distances and energies, per Cr or Mn atom, are from rougher runs with fewer k-points, on the structure relaxed from parallel spins. With the two compared states relaxed and with the full k-points, this state lies 34 meV per Cr or Mn atom below the state that parallel spins led to. Some spins of a parallel start turned over by themselves, so there is no relaxed parallel state to compare with. The list leaves out further states, from −0.3 up."]}}